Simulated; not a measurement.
{"formula": "Cd3ZnSe4", "space_group": "P-43m", "property": "Raman spectrum", "method": {"name": "harmonic modes at Γ, from force constants by displacements in r²SCAN+rVV10, and Born charges and Raman tensors by perturbation theory in r²SCAN, with Placzek's formula for a powder's areas at 532 nm and 300 K, off resonance", "program": "The DFT code, with our own scripts for the modes, their symmetries and their areas", "known_error": "In our tests on 40 insulators, half of 110 measured Raman lines were met within 1.4%, and nine in ten within 7%; the line of largest area was the one that is measured strongest in 8 of 10 crystals (whose spectra we took from memory), and no efficiency was set against a measured one."}, "notes": ["Strongest means of largest area. Widths aren't calculated, and a narrow line may stand taller.", "Only a few kinds of bond are examined in naming a mode's motion, so it may also stretch others.", "The remaining notes are on the crystal's structure and ground state.", "The gap in r²SCAN+rVV10 is typically 20 to 30% too narrow, by our tests."], "caution": "Some of these results are doubtful; see the notes after them.", "structure": {"cell": {"a": 5.984}, "sites": [["Cd", "3c", 0, 0.5, 0.5], ["Zn", "1a", 0, 0, 0], ["Se", "4e", 0.2376, 0.2376, 0.2376]], "relaxed_in": "r²SCAN+rVV10", "starting_structure": "a calculated one from the Materials Project"}, "values": {"lines_allowed_by_symmetry": 6, "strongest_line_cm-1": 51, "strongest_line_percent_of_area": 74, "strongest_line_efficiency_1e-9_per_cm_per_sr": 510, "total_efficiency_1e-9_per_cm_per_sr": 680, "lines": [{"frequency_cm-1": 51, "symmetry": "T2", "area_percent_of_strongest": 100, "kinetic_energy_and_motion": "Cd 46%, Se 29%, Zn 25%"}, {"frequency_cm-1": 155, "symmetry": "T2", "area_percent_of_strongest": 4, "kinetic_energy_and_motion": "Cd 73%, Zn 18%"}, {"frequency_cm-1": 174, "symmetry": "T2", "area_percent_of_strongest": 4, "kinetic_energy_and_motion": "Se 62%, Cd 33%"}, {"frequency_cm-1": 181, "symmetry": "E", "area_percent_of_strongest": "<1", "kinetic_energy_and_motion": "Se 100%"}, {"frequency_cm-1": 183, "symmetry": "A1", "area_percent_of_strongest": 18, "kinetic_energy_and_motion": "Se 100%"}, {"frequency_cm-1": 197, "symmetry": "T2", "area_percent_of_strongest": 8, "kinetic_energy_and_motion": "Se 56%, Zn 43%; stretches Zn–Se"}], "optical_modes_by_where_symmetry_allows_them": {"Raman": "A1 + E", "Raman and infrared": "4T2", "neither Raman nor infrared": "2T1"}, "mean_electronic_permittivity": 6.53}, "ground_state": {"method": "r²SCAN+rVV10", "program": "dft", "energy_above_hull_meV_per_atom": 9, "magnetic_order": "none"}, "notes_on_the_results": {"notes": ["With a least direct gap of only 1.17 eV in r²SCAN+rVV10, the Raman strengths are rough, and in our test a gap of 1.2 eV gave ZnO the wrong strongest line. They grow fast as a gap narrows, so any error in the gap shows in them, and a laser of 2.33 eV that is near the real gap, or above it, gives other strengths, by resonance.", "Polar modes are given at their transverse frequencies, with only the Raman area that is scattered within about 15 cm⁻¹ of those. Their longitudinal and oblique waves scatter at other frequencies, up to 221 cm⁻¹, and are left out of the lines, the total and the shares.", "A separate calculation of its harmonic spectrum, by frozen waves, found no imaginary mode at its own wavevectors."]}, "run_times": {"this_property": ["r²SCAN+rVV10 finite-difference Γ-point phonons with their ground state (8 atoms, 108 k-points): 77 s on 4 vCPUs (Intel Xeon 6975P-C).", "r²SCAN DFPT permittivity and Born charges with their ground state (8 atoms, 108 k-points, 500-point k-mesh for the density and further k-points of its own for the field's response): 2.0 min on 4 vCPUs (Intel Xeon Platinum 8488C).", "r²SCAN DFPT Raman tensors and χ⁽²⁾ with their ground state (8 atoms, 4×4×4 k-mesh, 8×8×8 k-mesh for the density and further k-points of its own for the field's response): 12 s on one H100 GPU.", "Together these used 13 vCPU-minutes and 12 s of an H100."]}}